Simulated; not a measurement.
{"formula": "PbCuMn2Cl8", "space_group": "Cmmm", "property": "relaxed structure and formation energy", "method": {"name": "r²SCAN+U+rVV10 (U = 1.7 eV on Mn)", "program": "dft", "known_error": "On oxides and halides with a U in our tests, it missed measured formation enthalpies by 0.03 eV per atom and volumes by 2% on average. Its competing phases and elements may have used any of our builds. Put on one zero, their energies agreed within 0.13 meV per atom in nine of ten, but about one magnetic run in fifty ended in another state."}, "notes": ["A learned potential took the relaxation's first steps, and DFT finished it. No distortion of lower symmetry was looked for, except any that an order of spins or orbitals brings, so the crystal may be unstable against one.", "The values with spin–orbit coupling rest on a further run, with no atom moved and the spins started along c. All the others leave it out. In our tests on four compounds of Pb, formation energies lay 0.12 eV per atom below measured enthalpies on average without the coupling, and 0.03 below with it.", "The hull is built from a list of measured and predicted phases of these elements, in the same method. Most of those were relaxed by a learned potential and then loosely by DFT, which in a few left the potential's cell as it was.", "The energies of the metals with a U, and of O₂, F₂ and Cl₂, each have a shift that is fitted to measured formation enthalpies.", "A label such as Cl1 counts that element's sites, in the structure's order.", "The formation energy is relative to fcc Pb, fcc Cu, Mn's fitted energy and Cl₂'s fitted energy.", "Our list of phases has no other structure of this formula, so none was compared.", "r²SCAN binds monovalent Cu in halides too weakly against divalent Cu and the metal, by 0.3 to 0.5 eV for each Cu atom in our tests against measurement. So it makes the real CuCl, CuBr and CuI unstable, and halides with less Cu too stable.", "Its gap is called direct or indirect in the zone of the magnetic cell, which is twice as large as the crystal's primitive cell and folds its bands.", "r²SCAN+U+rVV10 can choose the wrong magnetic order, or give one to a crystal that really has none."], "caution": "Some of these results are doubtful; see the notes after them.", "values": {"formation_energy_eV_per_atom": -1.271, "energy_above_hull_meV_per_atom": 76, "band_gap_eV": 0.49, "gap_is_direct": false, "least_direct_gap_eV": 0.54, "density_g_per_cm3": 3.78, "volume_Å3_per_atom": 24.34, "magnetic_order": "antiferromagnetic", "kind_of_order_is_decided_in_this_method": true, "net_moment_μB_per_formula_unit": 0.0, "formation_energy_with_spin_orbit_eV_per_atom": -1.245, "band_gap_with_spin_orbit_eV": 0.48, "dimensions_of_bonding": 3, "is_polar": false, "nearest_neighbours_Å": {"Cu–Cl": 2.33, "Mn–Cl": 2.49, "Pb–Cl": 2.81}, "neighbours": {"Pb": "6 Cl (4 at 2.81 and 2 at 2.89 Å) [PbCl₆ octahedron, angles 73 to 107°]", "Cu": "6 Cl (4 at 2.33 and 2 at 2.74 Å) [CuCl₆ octahedron, uneven bonds]", "Mn": "6 Cl (2 at 2.49, 2 at 2.55 and 2 at 2.60 Å) [MnCl₆ octahedron, angles 74 to 99°]", "Cl1": "2 Mn at 2.60 Å (106° apart) and 1 Pb at 2.89 Å", "Cl2": "2 Mn at 2.49 Å and 1 Cu at 2.74 Å", "Cl3": "1 Cu at 2.33 Å, 1 Mn at 2.55 Å and 1 Pb at 2.81 Å"}, "shortest_distances_of_other_pairs_Å": {"Mn–Mn": 3.6, "Pb–Cu": 3.88}, "lowest_mixture_of_other_formulas": [{"formula": "MnCl2", "space_group": "R-3m", "share_of_atoms": 0.5, "formation_energy_eV_per_atom": -1.635, "structure_is_from": "the Materials Project"}, {"formula": "CuCl2", "space_group": "C2/m", "share_of_atoms": 0.25, "formation_energy_eV_per_atom": -0.73, "structure_is_from": "the Materials Project"}, {"formula": "PbCl2", "space_group": "Pnma", "share_of_atoms": 0.25, "formation_energy_eV_per_atom": -1.389, "structure_is_from": "the Materials Project"}], "energy_above_that_mixture_meV_per_atom": 76}, "structure": {"cell": {"a": 8.438, "b": 8.928, "c": 7.753}, "sites": [["Pb", "2a", 0, 0, 0], ["Cu", "2d", 0, 0, 0.5], ["Mn", "4l", 0, 0.5, 0.2678], ["Cl", "4i", 0, 0.324, 0], ["Cl", "4j", 0, 0.3067, 0.5], ["Cl", "8o", 0.1985, 0, 0.2909]], "relaxed_in": "r²SCAN+U+rVV10 (U = 1.7 eV on Mn)", "before_relaxation": {"source": "a calculated one from the Alexandria database", "space_group": "C2/m", "cell": {"a": 9.316, "b": 8.222, "c": 8.267, "beta": 97.6}, "sites": [["Pb", "2a", 0, 0, 0], ["Cu", "2c", 0, 0, 0.5], ["Mn", "4i", 0.4628, 0, 0.2945], ["Cl", "4i", 0.3153, 0, 0.5174], ["Cl", "4i", 0.3171, 0, 0.0411], ["Cl", "8j", 0.0182, 0.1991, 0.7108]]}}, "notes_on_the_results": {"notes": ["The crystal's relaxation moved far from the starting structure.", "The crystal's relaxation began in space group C2/m with 12 atoms in the primitive cell, and ended within 0.03 Å of the higher symmetry of space group Cmmm.", "Through its 6 Cl, Pb shares edges with 2 Cu, and corners with 8 Mn. Through its 6 Cl, Cu shares edges with 2 Pb, and corners with 8 Mn. Through its 6 Cl, Mn shares edges with 2 Mn, and corners with 4 Pb and 4 Cu.", "Occupations of the d shells' natural orbitals, out of 1 for each spin, with U = 1.7 eV on Mn: Mn, majority 1.00 × 3, 0.99, 0.97 and minority 0.10, 0.09, 0.03, 0.02 × 2.", "Spin–orbit coupling changes the gap by at most a third, and on average narrows the direct gaps by under a third of the least one, so the bands are taken not to be inverted by it.", "The crystal has moments on Cu, which has no U, and in our tests on such compounds the gap in r²SCAN+U+rVV10 was typically a third of HSE06's."]}, "run_times": {"relaxation_and_ground_state": ["The learned potential PET-OMat, first guess at the structure, which DFT may not use (12 atoms): 13 s on 4 vCPUs (Intel Xeon).", "r²SCAN+U+rVV10 single point, 7 runs (12 atoms, spin-polarised): from 11 s to 17 s (both of those: 36 k-points, light settings) on 4 vCPUs (Intel Xeon), summing to 95 s.", "r²SCAN+U+rVV10 single point, 38 runs (spin-polarised): from 6 s (12 atoms, 54 k-points, light settings) to 22 s (24 atoms, 24 k-points, light settings) on 16 vCPUs, summing to 8.7 min.", "r²SCAN+U+rVV10 search for the lowest filling of the orbitals (12 atoms, 8 k-points, spin-polarised, light settings): 43 s on 4 vCPUs (Intel Xeon).", "r²SCAN+U+rVV10 single point (12 atoms, 32 k-points, spin-polarised): 45 s on 4 vCPUs (Intel Xeon).", "r²SCAN+U+rVV10 relaxation, 9 runs (spin-polarised): from 10 s (12 atoms, 72 k-points, 2 steps) to 56 s (24 atoms, 36 k-points, 7 steps) on 16 vCPUs, summing to 3.6 min.", "r²SCAN+U+rVV10 single point with band energies, 4 runs (24 atoms, spin-polarised): from 16 s (72 k-points, bands at 15 k-points) to 89 s (72 k-points, bands at 85 k-points) on 16 vCPUs, summing to 2.5 min.", "r²SCAN+U+rVV10+SOC single point with band energies, 2 runs (24 atoms, 3×3×3 k-mesh): 53 s (with a search for the band edges over many further k-points) and 55 s (bands at 12 k-points) on 16 vCPUs (Intel Xeon).", "Together these used 4.6 vCPU-hours."]}}